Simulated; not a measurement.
{"formula": "VNiRhZn", "space_group": "P4mm", "property": "plasma frequency and Fermi velocity", "method": {"name": "r²SCAN", "program": "The DFT code and BoltzTraP2 26.3.1", "known_error": "In our tests on 28 metals, its plasma frequencies missed the measured ones by 13% in the median and were mostly too high, most of all in the magnets Fe and FeSn, at 1.7 and 2.6 times the measured."}, "notes": ["BoltzTraP2 interpolated the bands from 864 irreducible k-points. The sums over the Fermi surface are at 300 K, without spin–orbit coupling. The plasma frequency is Drude's, unscreened. All electrons are taken to have one mean free path λ, which isn't calculated. Correlations that make electrons heavier are left out.", "These are the figures of the magnetic order that is given, and can change much with that order.", "The remaining notes are on the crystal's structure and ground state.", "r²SCAN can give a metal moments that are too large, or that the real one lacks, and can choose the wrong order."], "caution": "The crystal's structure or ground state is in some doubt; see the notes after the results.", "structure": {"cell": {"a": 2.929, "c": 5.95}, "sites": [["V", "1a", 0, 0, 0], ["Ni", "1b", 0.5, 0.5, 0.2452], ["Rh", "1b", 0.5, 0.5, 0.7528], ["Zn", "1a", 0, 0, 0.4782]], "relaxed_in": "r²SCAN", "starting_structure": "a calculated one from the Alexandria database"}, "values": {"plasma_frequency_eV": 2.77, "rms_fermi_velocity_1e5_m_per_s": 2.28, "resistivity_times_mean_free_path_1e-16_ohm_m2": 17.0, "lowest_plasma_frequency_eV": 2.54, "highest_plasma_frequency_eV": 2.87, "resistivity_times_mean_free_path_along_best_axis_1e-16_ohm_m2": 14.9, "resistivity_times_mean_free_path_along_worst_axis_1e-16_ohm_m2": 23.8, "spin_polarisation_of_current_percent": 51}, "ground_state": {"method": "r²SCAN", "program": "dft", "energy_above_hull_meV_per_atom": 53, "magnetic_order": "ferromagnetic", "kind_of_order_is_decided_in_this_method": false}, "notes_on_the_results": {"notes": ["The plasma frequency is 2.87 eV in the ab plane and 2.54 along c, with a root mean square of 2.77.", "The resistivity times λ is 14.9 × 10⁻¹⁶ Ω m² in the ab plane and 23.8 along c, with a harmonic mean of 17.0.", "The mean plasma frequency is 2.41 eV for the majority spin and 1.37 eV for the minority spin, which add in squares. In these sums the two spins have 0.52 and 0.20 states per eV and atom, with root-mean-square velocities of 2.34 and 2.12 × 10⁵ m/s. With one relaxation time, the current's spin polarisation is 51%, in favour of the majority spin.", "The remaining notes are on the crystal's structure and ground state.", "The crystal's relaxation moved far from the starting structure.", "The magnetic order is undecided, since the lowest states are too close to rank with confidence."]}, "run_times": {"this_property": ["r²SCAN single point with band energies, 5 runs (4 atoms, 4,096 k-points, spin-polarised): from 14 s (bands at 320 k-points) to 25 s (bands at 147 k-points) on 16 vCPUs, summing to 93 s.", "BoltzTraP2, band interpolation and Boltzmann transport, 3 runs (4 atoms, 12 bands): from 6 s (147 irreducible k-points) to 10 s (864 irreducible k-points) on 4 vCPUs (Intel Xeon), summing to 24 s.", "Together these used 26 vCPU-minutes."]}}